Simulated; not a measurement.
{"formula": "Ag2SnSiTe4", "space_group": "Fmm2", "property": "dielectric response", "method": {"name": "r²SCAN perturbation theory for the field, and r²SCAN+rVV10 finite displacements for the vibrations, at 0 K", "program": "dft", "known_error": "In our tests against measurements, in r²SCAN, electronic permittivities over 5, in transition metals' compounds, were typically 16% too high (12 crystals), and static ones under 20 in those compounds were 13% off (10, mostly measured at room temperature)."}, "notes": ["In our tests on crystals that have gaps under 1.5 eV and no Pb or Bi, the electronic permittivity was up to 40% off.", "The indices and the reflectance, at normal incidence, hold well below the gap and above the vibrations, and the polarisability is by Clausius and Mossotti's relation. A single permittivity is a mean over directions, and the single index and the reflectance follow from the mean electronic permittivity. The principal indices are listed lowest first, and the birefringence is their spread.", "Tensors have x along a and y in the plane of a and b, and a Born tensor is that of the atom at its site's listed position, with a row for each direction of the field. An element's sites are numbered in the structure's order.", "The listed frequencies are harmonic, at Γ and transverse, with each degenerate set given once. Stability away from Γ wasn't calculated.", "The static permittivity is for a cell that keeps its shape, so it leaves out any part from a piezoelectric strain.", "The values leave out spin–orbit coupling.", "The remaining notes are on the crystal's structure and ground state.", "r²SCAN+rVV10 puts Cu's and Ag's filled d levels too high, so such a compound's gap is typically 0.6 to 1.1 eV too narrow, and can close."], "caution": "Some of these results are doubtful; see the notes after them.", "values": {"static_permittivity": 18.3, "electronic_permittivity": 12.9, "ionic_permittivity": 5.4, "refractive_index": 3.59, "principal_refractive_indices": [3.07, 3.074, 4.455], "birefringence": 1.384, "reflectance_below_the_gap": 0.319, "electronic_polarisability_Å3_per_formula_unit": 47.5, "static_permittivity_tensor": [[12.5, 0, 0], [0, 31.7, 0], [0, 0, 10.7]], "electronic_permittivity_tensor": [[9.45, 0, 0], [0, 19.8, 0], [0, 0, 9.43]], "born_charges_e": [{"site": "Ag", "mean": 1.07, "tensor": [[1.02, -0.22, 0], [-0.1, 1.09, 0], [0, 0, 1.09]]}, {"site": "Sn", "mean": 3.42, "tensor": [[2.37, 0, 0], [0, 6.42, 0], [0, 0, 1.47]]}, {"site": "Si", "mean": 2.57, "tensor": [[2.53, 0, 0], [0, 3.28, 0], [0, 0, 1.9]]}, {"site": "Te1", "mean": -2.55, "tensor": [[-1.17, 0, 0], [0, -4.94, 1.1], [0, 0.61, -1.55]]}, {"site": "Te2", "mean": -1.51, "tensor": [[-2.3, 0, 0.15], [0, -1.0, 0], [0.27, 0, -1.23]]}], "infrared_active_frequencies_cm-1": [19, 30, 52, 59, 61, 96, 98, 101, 106, 119, 120, 130, 133, 140, 158, 315, 344, 354], "permittivity_that_each_adds": [0.19, 0.05, 0.06, 0.0, 0.04, 0.22, 0.16, 0.05, 3.38, 0.1, 0.11, 0.29, 0.06, 0.12, 0.0, 0.18, 0.1, 0.29], "other_optical_frequencies_cm-1": [37, 111, 138], "highest_polar_longitudinal_frequency_cm-1": 363}, "structure": {"cell": {"a": 8.393, "b": 10.128, "c": 11.712}, "sites": [["Ag", "8b", 0.25, 0.25, 0], ["Sn", "4a", 0, 0, 0.2207], ["Si", "4a", 0, 0, 0.7647], ["Te", "8c", 0, 0.2112, 0.6557], ["Te", "8d", 0.2421, 0, 0.8972]], "relaxed_in": "r²SCAN+rVV10", "starting_structure": "a calculated one from the Alexandria database"}, "ground_state": {"method": "r²SCAN+rVV10", "program": "dft", "energy_above_hull_meV_per_atom": 71, "magnetic_order": "none"}, "notes_on_the_results": {"notes": ["The least direct gap is only 0.50 eV in r²SCAN+rVV10, whose gaps are usually too narrow, so the electronic permittivity and the figures that grow with it may be too large. In our tests r²SCAN's ε∞ was 7% above measurement in GaAs, but 29% in Cu₂O, whose band edge has d states.", "Of the 5.40 that the ions add to the mean permittivity, 3.38 comes from the vibration at 106 cm⁻¹ (kinetic energy 67% Sn and 32% Te). The lowest vibration that adds 0.1 or more is at 19 cm⁻¹ (41% Te, 33% Sn and 25% Ag), and adds 0.19. The polar vibrations' mean frequency, weighted by what each adds and taken over inverse squares, is 73 cm⁻¹.", "The lowest optical vibration's kinetic energy is 41% Te, 33% Sn and 25% Ag, and the highest one's 90% Si.", "The lowest frequency is too near zero to tell whether the crystal would distort, since for such a vibration a real one under 20 cm⁻¹ can't be told from an imaginary one."]}, "run_times": {"this_property": ["r²SCAN+rVV10 finite-difference Γ-point phonons with their ground state (8 atoms, 192 k-points): 2.8 min on 16 vCPUs (Intel Xeon).", "r²SCAN DFPT permittivity and Born charges with their ground state (8 atoms, 192 k-points, 864-point k-mesh for the density and further k-points of its own for the field's response): 4.8 min on 16 vCPUs (AMD EPYC).", "Together these used 2.0 vCPU-hours."]}}